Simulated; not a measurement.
{"formula": "SrAu2Ga", "space_group": "Pnma", "property": "electric field gradients and quadrupole couplings", "method": {"name": "r²SCAN", "program": "dft", "known_error": "These runs use's own PAW data, which differ from the ground state's."}, "notes": ["The gradients are for atoms at rest. Vzz is the tensor's principal value of largest size. A coupling is the size of eQVzz/h, for the isotope's tabulated quadrupole moment Q (Stone, IAEA, INDC(NDS)-0833, 2021).", "Spin–orbit coupling is left out, which can move the gradients at and beside Au. In our tests it moved some heavy elements' by next to nothing, and Bi's in Bi₂Se₃ by over half."], "caution": "Some of these results are doubtful; see the notes after them.", "structure": {"cell": {"a": 7.959, "b": 7.157, "c": 6.225}, "sites": [["Sr", "4c", 0.0222, 0.25, 0.1492], ["Au", "8d", 0.1807, 0.0538, 0.5796], ["Ga", "4c", 0.3664, 0.25, 0.8567]], "relaxed_in": "r²SCAN", "starting_structure": "a calculated one from the Alexandria database"}, "values": {"sites": {"Sr": {"Vzz_1e21_V_per_m2": -3.41, "asymmetry": 0.81, "isotope": "87Sr", "quadrupole_coupling_size_MHz": 25.2, "highest_NQR_line_MHz": 3.96}, "Au": {"Vzz_1e21_V_per_m2": -27.9, "asymmetry": 0.69, "Vzz_axis": "towards a neighbouring Ga", "isotope": "197Au", "quadrupole_coupling_size_MHz": 369, "highest_NQR_line_MHz": 199}, "Ga": {"Vzz_1e21_V_per_m2": 5.86, "asymmetry": 0.16, "isotope": "69Ga", "quadrupole_coupling_size_MHz": 24.2, "highest_NQR_line_MHz": 12.2}}}, "ground_state": {"method": "r²SCAN", "program": "dft", "energy_above_hull_meV_per_atom": 30, "magnetic_order": "none"}, "notes_on_the_results": {"notes": ["By Löwdin's projections in the DFT code, Au's d orbitals hold 9.64 electrons, and dxy + dx²−y² − (dxz + dyz)/2 − dz² is +0.07, with z along the axis of Vzz. These counts move charge from anions to cations, so they compare only between sites with like neighbours, and to about 0.03 electron. A positive imbalance makes Vzz more positive, but uneven p orbitals, which aren't counted, often outweigh it.", "The gradient at Au is less sure than the known error says. Those of linear gold(I) were 11 to 38% too small, and those of square-planar gold(III) up to 1.9 mm/s off, most of all where the measured one is near zero.", "At Sr and Ga, a coarser mesh of k-points may change the gradient by up to a quarter, or by 0.04 × 10²¹ V/m² where it is small.", "Where the asymmetry is near 1, Vzz's sign and axis say little.", "The remaining notes are on the crystal's structure and ground state.", "Learned potentials relaxed some other structures of this formula and put them higher, and DFT didn't calculate them, so one may still be lower."]}, "run_times": {"this_property": ["r²SCAN single point with electric field gradients (16 atoms, 560 k-points): 4.0 min on 4 vCPUs (Intel Xeon).", "r²SCAN single point with electric field gradients on a coarser k-mesh as a check (16 atoms, 280 k-points): 2.9 min on 4 vCPUs (Intel Xeon).", "r²SCAN single point (16 atoms, 280 k-points): 40 s on 16 vCPUs (Intel Xeon).", "Together these used 38 vCPU-minutes."]}}